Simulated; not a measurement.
{"formula": "GdYCu2O2S2", "space_group": "P4mm", "property": "Bader charges", "method": {"name": "r²SCAN, with Bader's analysis of the density", "program": "our DFT code", "known_error": "In our tests on over 100 crystals, our DFT code's and VASP's mean charges of an element differed by 0.01 e in the median, and by about 0.3 e at most, in perchlorates, where our DFT code's match a calculation with all the electrons."}, "notes": ["A Bader charge is not an oxidation state: in a salt it's usually smaller, and in an alloy it also counts how the atoms share the space.", "Our own script averages the atoms' charges, and gives any maximum of the density on a bond between two like atoms of a non-metal or metalloid to those atoms.", "The remaining notes are on the crystal's structure and ground state.", "The gap in r²SCAN is typically 20 to 30% too narrow, by our tests.", "r²SCAN can choose the wrong magnetic order, or give one to a crystal that really has none."], "structure": {"cell": {"a": 3.826, "c": 8.363}, "sites": [["Gd", "1a", 0, 0, 0], ["Y", "1b", 0.5, 0.5, 0.2774], ["Cu", "2c", 0.5, 0, 0.6394], ["O", "2c", 0.5, 0, 0.1428], ["S", "1a", 0, 0, 0.468], ["S", "1b", 0.5, 0.5, 0.8123]], "relaxed_in": "r²SCAN", "starting_structure": "a calculated one from the Open Quantum Materials Database"}, "values": {"mean_charges_e": {"Gd": 2.07, "Y": 2.17, "Cu": 0.42, "O": -1.38, "S": -1.17}, "mean_basin_volumes_Å3": {"Gd": 15.1, "Y": 13.3, "Cu": 12.4, "O": 12.2, "S": 22.5}}, "ground_state": {"method": "r²SCAN", "program": "our DFT code", "energy_above_hull_meV_per_atom": 27, "magnetic_order": "antiferromagnetic"}, "run_times": {"this_property": ["Our DFT code, r²SCAN single point with Bader charges (16 atoms, 150 k-points, spin-polarised): 64 s on 4 vCPUs (Intel Xeon)."]}}